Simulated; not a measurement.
{"step": "Mo(N(CH3)2)4* → Mo(CH3NCH2)(N(CH3)2)3* + H*", "covered_by": "H*, 20 in the cell, or 11.4 a nm²", "face": "Mo(110)", "about": "Part of a network of reactions for the thermal atomic layer deposition of Mo on itself. The slab was cut from the crystal at rev-vdW-DF2's lattice (a = 3.149 Å), and is 6.7 Å thick, with its lowest 50% of atoms held. In rev-vdW-DF2's tests of this slab with Cl, CO and an adatom, a finer k-mesh than the energies' moved an energy of adsorption by up to 0.03 eV (1.5%), a wider cell (where the site was the same) by 0.02 eV (0.8%), and more held layers by 0.02 eV (0.9%), where the percentages are of those energies' mean size. ", "method": "Plane-wave PAW DFT in our DFT code. rev-vdW-DF2 made the structures and vibrations, from starts that learned potentials proposed, and r²SCAN+rVV10, optB88-vdW and RPBE are single points on those structures. optB88-vdW is close kin to rev-vdW-DF2, so their agreement shows little. RPBE has no dispersion, so it binds large fragments too weakly, to the slab and to each other. A star marks what is adsorbed. Energies are electronic, with no zero-point energy unless they say so. PET-MAD ran with D3 dispersion. The slab is Mo100, with its lowest 50 atoms held, in a cell of 1.75 nm² by 25 Å, with a dipole correction. Its k-mesh is 2×2 shifted for structures and 3×3 for energies, which are extrapolated from a Gaussian smearing of 0.2 eV. Each energy had a search for lower electronic states. rev-vdW-DF2's also tested for a magnet, and the other methods have spin only where it found one. In a bond or a structure the slab's atoms are marked (s) and the layer's (l), and z is from the slab's highest atom under the layer alone. Atoms count as bonded within 1.22 times the sum of their covalent radii plus 0.1 Å, and hollows of different stacking aren't told apart. Wavenumbers are with the slab held still, so by the reduced mass the stretch of a bond to one of its atoms is too low, by up to about half where that atom is much the lighter. The layer is held still too, so the stretch of a heavy atom's bond to one of its light atoms can be several times too low. The layer's copies are spectators, and whatever the equation names is added to them. Every structure has that same count, which stay whole on the slab but are arranged anew, and its energy is taken against the layer alone, as its own search arranged it, which needn't be the lowest way. What is added can squeeze the spectators into the rest of a small cell, which can cost more than on a wide face at this coverage. Only a metal atom that is added, bare or in a complex, may bond to spectators, and not if one of its ligands is their like. Any other bond to one counts as another species, and so as another step. Whether such a layer would form, or last at a process's temperature, isn't tested here. Each reactant and product is at its lowest found, in a cell of its own with the whole layer. But Mo(N(CH3)2)4* was sought by landing the free molecule, so a lower form may lie behind a barrier. A path may pass through such a form, and the values still count from the given one.", "the_layer_alone_in_rev-vdW-DF2": {"copies_by_their_bonds": {"H to 3 Mo": 20}}, "search": "The learned potential PET-MAD began 18 scans and 40 guesses with the bonds half made, tried tops in 64 further arrangements of the spectators, and refined the lowest. DFT tried 3 of its lowest paths, and a lower one may exist. Moves between sites, of the spectators too, are taken to be faster than the step.", "known_errors": ["Against 15 barriers of small molecules on Ru, Rh, Ir and NiAl, derived from measurements (three are those of functionals that match molecular beams, one of them RPBE), the mean absolute error was 0.41 eV (46% of the mean size) in rev-vdW-DF2, 0.50 (55%) in r²SCAN+rVV10, 0.35 (39%) in optB88-vdW and 0.16 (18%) in RPBE. On average rev-vdW-DF2 put the 7 from the gas 0.56 eV (77%) too low, the 5 splittings on the surface 0.29 eV (31%) too low and the 3 recombinations 0.28 eV (22%) too high. In rev-vdW-DF2, 29 differences between them of over 0.2 eV (0.87 on average) were 58% off, and 86% had the right sign. So rev-vdW-DF2 missed our pass mark (0.2 eV and 25%, with differences under 50% off and 85% right in sign). RPBE met it. Trends between faces are barely tested. No measured case had a halogen, a precursor or a large ligand, or was on Mo or a silicide.", "In all 26 whole reactions that were checked against tabulated enthalpies (of metal halides, carbonyls and RuO₄), all four methods put the way from the gaseous precursor to the film too far uphill, by a mean 1.6 to 1.9 eV a molecule (47% to 57% of the mean size). Their spread doesn't show this error, and how it's shared among the steps is unknown.", "That check is of clean faces. Among spectators only two values were checked, water's binding among O on Ru and CO's barrier to burning among O on Rh (with 0.44 of a layer, against the measured 0.5), and the mean absolute error was 0.18 eV (20% of the mean size) in rev-vdW-DF2, 0.33 (37%) in r²SCAN+rVV10, 0.18 (21%) in optB88-vdW and 0.27 (30%) in RPBE. These are too few for a pass.", "A lower arrangement may exist. A fragment that is no step's reactant has seldom had such a start.", "Of 161 random states and tops on covered faces, a search twice as long from another seed found one lower by over 0.1 eV for 29 (18%), by 1.12 eV at most, and only a higher one for 25. It found one for 1 of the 2 that had none.", "In 14 random cases with no spin in the narrower cells, VASP's r²SCAN+rVV10 gave the saddles' heights over their two ends within 0.008 eV of this program's on average (1.0% of their mean size), and 0.04 eV at worst."], "outcome": "The top is a saddle that was converged on DFT's forces, with a negative curvature along its mode. DFT relaxations from its two sides gave the structures before and after it. Those could stop at 0.05 eV/Å, so either may be a shelf and no true minimum.", "top_above_the_reactants_eV": {"covered": {"rev-vdW-DF2": 0.57, "r²SCAN+rVV10": 0.64, "optB88-vdW": 0.71, "RPBE": 0.88, "range": "0.31 eV, 44% of their mean size (0.14 eV without RPBE)"}, "clean": {"rev-vdW-DF2": 0.39, "r²SCAN+rVV10": 0.44, "optB88-vdW": 0.45, "RPBE": 0.21}}, "top_above_the_free_molecule_eV": {"covered": {"rev-vdW-DF2": -2.35, "r²SCAN+rVV10": -2.66, "optB88-vdW": -2.24, "RPBE": 1.31, "range": "3.97 eV, 186% of their mean size (0.42 eV without RPBE)", "signs": "differ, but only by RPBE's"}, "clean": {"rev-vdW-DF2": -3.62, "r²SCAN+rVV10": -3.97, "optB88-vdW": -3.53, "RPBE": -0.26}}, "rise_of_the_top_from_the_clean_face_eV": {"rev-vdW-DF2": 1.27, "r²SCAN+rVV10": 1.3, "optB88-vdW": 1.29, "RPBE": 1.57, "range": "0.30 eV, 22% of their mean size (0.03 eV without RPBE)", "signs": "agree"}, "entrance": "PET-MAD pressed the molecule through the layer onto the slab and lifted it off in several ways, and DFT relaxed only the highest point of the lowest one or two, with the height of its centre held and springs that keep its bonds from stretching far, which can raise it. A point whose layer then moved by over 0.8 Å is passed over, so the easiest way in may be lower. It lay 2.3 Å from the slab, and at -1.05 eV against the free molecule in rev-vdW-DF2. So no clear barrier over the gas was seen, but the potential may hide one further in.", "rates": {"about": "By transition-state theory, at kT/h over the highest in free energy of the top and the two sides, with no tunnelling, diffusion or count of equivalent paths. Where two fragments meet, a constant is per site, and is to be multiplied by both coverages. The adsorbate's atoms vibrate harmonically on a rigid slab, with imaginary modes and those under 50 cm⁻¹ raised to that, which understates the entropy of what is loosely bound. They leave out the layer's own vibrations and the entropy of its arrangements. The products apart have no energy here, so no rise to them is counted.", "°C": [200, 300, 400], "forward": {"rev-vdW-DF2_zero_point_change_to_the_top_eV": -0.17, "rev-vdW-DF2_prefactor_over_the_top_at_300_°C_per_s": "6.6e+11", "log10_rate_constant_per_s": {"rev-vdW-DF2": [7.6, 8.3, 8.9], "r²SCAN+rVV10": [6.8, 7.7, 8.3], "optB88-vdW": [6.1, 7.1, 7.8], "RPBE": [4.3, 5.6, 6.6], "range": [3.3, 2.7, 2.3], "range_without_RPBE": [1.5, 1.2, 1.1]}}, "from_the_gas": {"about": "Of an ideal gas that is trapped at every collision, and then either leaves or takes this step, on 15 sites a nm². It assumes a free way to where the path begins, which may be a ready hole in the layer, so the real chance may be orders of magnitude lower.", "collisions_per_site_and_s_at_10_Pa": [4900.0, 4400.0, 4100.0], "log10_chance_per_collision_if_the_way_in_is_free": {"rev-vdW-DF2": [0.0, 0.0, 0.0], "r²SCAN+rVV10": [0.0, 0.0, 0.0], "optB88-vdW": [0.0, 0.0, 0.0], "RPBE": [-24.6, -22.2, -20.4], "range": [24.6, 22.2, 20.4], "range_without_RPBE": [0.0, 0.0, 0.0]}}}, "in_rev-vdW-DF2": {"apart": {"Mo(N(CH3)2)4*": "Mo to 3 Mo; N to 1 Mo (×3)", "H*": "H to 3 Mo"}, "along_the_path": {"before": {"eV_against_the_top_on_the_structures_mesh": -0.36, "parting_C2–H4_Å": 1.13, "bonded": "Mo to 4 Mo; N to 1 Mo (×3)"}, "top": {"eV_against_the_top_on_the_structures_mesh": 0.0, "parting_C2–H4_Å": 1.52, "bonded": "Mo to 4 Mo; C to 1 Mo; H to 2 Mo; N to 1 Mo (×3)"}, "after": {"eV_against_the_top_on_the_structures_mesh": -0.33, "parting_C2–H4_Å": 2.4, "bonded": "Mo to 4 Mo; C to 2 Mo; H to 3 Mo; N to 1 Mo (×3)"}}, "at_the_top": {"bonds_to_the_slab_Å": {"Mo1–Mo(s)": [2.67, 2.87, 2.97, 3.0], "C2–Mo(s)": [2.44], "H4–Mo(s)": [1.8, 1.99], "N6–Mo(s)": [2.18], "N15–Mo(s)": [2.21], "N24–Mo(s)": [2.22]}, "own_bonds_Å": {"Mo1–N6": 2.12, "C2–N6": 1.45, "N6–C7": 1.47, "Mo1–C11": 2.6, "Mo1–N15": 2.17, "C11–N15": 1.46, "N15–C16": 1.48, "Mo1–N24": 2.21, "C20–N24": 1.48, "N24–C25": 1.47, "Mo1–N33": 2.08, "C29–N33": 1.45, "N33–C34": 1.45}, "bader_charge_e": -0.76, "bader_charges_e": {"Mo1": 1.29, "C2": 0.13, "N6": -1.08, "C7": 0.3, "C11": 0.29, "N15": -1.08, "C16": 0.31, "C20": 0.3, "N24": -1.07, "C25": 0.28, "C29": 0.33, "N33": -1.03, "C34": 0.34}, "work_function_eV": {"the_layer_alone": 4.84, "with_it": 3.74}, "wavenumbers_cm-1": "713i 76 79 95 111 124 143 152 164 175 182 197 201 212 220 232 237 246 256 264 268 278 292 295 310 312 341 348 367 383 394 405 430 453 501 516 520 525 578 736 798 887 892 910 926 978 985 1008 1028 1042 1053 1054 1077 1083 1087 1092 1094 1102 1106 1122 1130 1171 1173 1183 1206 1326 1362 1371 1376 1383 1390 1398 1400 1407 1412 1417 1419 1423 1428 1431 1438 1439 1443 1452 1457 1470 1474 1611 2654 2800 2830 2836 2850 2859 2877 2894 2901 2905 2934 2943 2949 2961 2963 2967 2981 2998 3014 3033 3079 3082 3085", "to_the_nearest_spectators_Å": ["H3–H(l) 1.98", "H4–H(l) 2.07", "H27–H(l) 2.09"], "structure_Å": "Mo1 0.00 0.00 2.30; C2 0.71 2.99 2.35; H3 -0.35 2.96 2.62; H4 1.51 3.74 1.30; H5 1.23 3.63 3.08; N6 1.31 1.67 2.23; C7 2.62 1.63 2.90; H8 3.31 0.95 2.37; H9 3.08 2.63 2.90; H10 2.53 1.27 3.93; C11 -2.49 -0.44 2.91; H12 -2.64 -0.36 4.00; H13 -1.76 -1.28 2.72; H14 -3.42 -0.80 2.42; N15 -2.01 0.82 2.34; C16 -2.51 1.91 3.19; H17 -2.20 2.89 2.81; H18 -2.15 1.79 4.23; H19 -3.61 1.91 3.20; C20 2.63 -1.57 3.30; H21 3.33 -0.83 2.90; H22 2.36 -1.28 4.33; H23 3.16 -2.53 3.33; N24 1.42 -1.69 2.46; C25 0.77 -2.93 2.93; H26 0.60 -2.90 4.02; H27 1.42 -3.80 2.73; H28 -0.20 -3.09 2.42; C29 -0.38 -0.83 5.27; H30 -0.76 -1.71 4.74; H31 -1.18 -0.48 5.95; H32 0.46 -1.17 5.92; N33 0.05 0.23 4.37; C34 0.36 1.39 5.19; H35 -0.49 1.65 5.84; H36 1.21 1.18 5.87; H37 0.61 2.27 4.59; Mo(s) 1.02 1.17 0.12; Mo(s) 1.73 -1.40 0.28; Mo(s) -1.76 1.05 0.16; Mo(s) -0.85 -1.41 -0.05; Mo(s) 0.16 3.77 0.11; Mo(s) 2.89 3.77 -0.14; H(l) -1.35 2.82 0.91; H(l) 0.41 5.48 1.14; H(l) 1.37 -4.94 0.97"}}, "notes": ["In RPBE the reactant lies above the free molecule at this structure, so barriers and rates from that state mean little there."], "doubts": ["Some of these results are doubtful; see the notes after them."], "notes_on_the_results": {"doubts": ["In rev-vdW-DF2 1 of 4 starts of Mo(N(CH3)2)4* on the clean face didn't stay as they were. The lowest of those became Mo(N(CH3)2)3* + N(CH3)2*, 0.15 eV above the given state, which may be short-lived."]}, "run_times": ["a search for a fragment's layers with the learned potential PET-MAD (142 atoms): 2,122 s on 16 vCPUs (AMD EPYC).", "anneals by molecular dynamics, and relaxations with a learned potential, and not DFT (120 atoms): 104 s on one shared H100.", "relaxations with a learned potential, and not DFT (120 atoms): 1 s on one shared H100.", "rev-vdW-DF2 relaxation of a slab in our DFT code, 4 runs (120 atoms): 72 to 83 s each on 16 vCPUs (AMD EPYC).", "rev-vdW-DF2 single point on a slab in our DFT code, with a search for lower electronic states, 3 runs (120 atoms): 46 to 412 s each on 16 vCPUs (AMD EPYC).", "a search for a fragment's poses with the learned potential PET-MAD (137 atoms): 849 s on 16 vCPUs (AMD EPYC).", "a search for a step's saddles with the learned potential PET-MAD, 2 runs (137 to 157 atoms): 700 to 1,518 s each on 16 vCPUs (AMD EPYC).", "a search for a fragment's poses among spectators with the learned potential PET-MAD (157 atoms): 1,043 s on 16 vCPUs (AMD EPYC).", "rev-vdW-DF2 search for a saddle and its ends in our DFT code, with the learned potential PET-MAD choosing the steps (157 atoms): 2,526 s on 16 vCPUs (AMD EPYC).", "r²SCAN+rVV10 single point on a slab in our DFT code, with a search for lower electronic states, 2 runs (120 to 157 atoms): 276 to 304 s each on 16 vCPUs (AMD EPYC).", "optB88-vdW single point on a slab in our DFT code, with a search for lower electronic states, 2 runs (120 to 157 atoms): 72 to 113 s each on 16 vCPUs (AMD EPYC).", "RPBE single point on a slab in our DFT code, with a search for lower electronic states, 2 runs (120 to 157 atoms): 81 to 84 s each on 16 vCPUs (AMD EPYC).", "a run of our DFT code that needed more memory (157 atoms): 329 s on 16 vCPUs (AMD EPYC).", "rev-vdW-DF2 single point on a slab in our DFT code, with a search for lower electronic states (157 atoms): 339 s on 32 vCPUs (AMD EPYC).", "rev-vdW-DF2 force constants of an adsorbate by finite differences in our DFT code, 7 runs (157 atoms): 968 to 1,497 s each on 16 vCPUs (AMD EPYC)."]}